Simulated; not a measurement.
{"material": "A free film of monoclinic (P2₁/c) HfO2 with (010) faces, 4 layers of cations thick, at its crystal's own lattice, bare", "series": ["A free film of HfO2 with faces that come from the fluorite cube's {100}, 4 layers of cations thick, at its crystal's own lattice, bare. What changes is the phase and its face.", "A free film of monoclinic (P2₁/c) HfO2 with (010) faces, at its crystal's own lattice, bare. What changes is the thickness.", "A free film of a compound in the phase monoclinic (P2₁/c) with (010) faces, 4 layers of cations thick, at its crystal's own lattice, bare. What changes is the compound."], "method": "Plane-wave PAW DFT in VASP 6.6.1, with static nuclei and a 600 eV cutoff, on a neutral periodic film of Hf8O16 with 14 Å of vacuum and a dipole correction. It was cut from the crystal's r²SCAN+rVV10 structure (indexed on a cell of 5.087, 5.183 and 5.249 Å at 90.0°, 99.3° and 90.0°), with a face of 5.087 × 5.249 Å at 80.7°. Energies are on a 2×2 k-mesh that is shifted off Γ. Levels are on a 2×2 one with Γ, which can miss a band's edge, and so are HSE06's energies, as differences from r²SCAN+rVV10's. One-shot HSE06 is HSE06's energy and levels on r²SCAN+rVV10's orbitals, without self-consistency. There is no vibrational energy, substrate or electrode. The learned potential PET-MAD, with an electrostatic term of ours, relaxed 162 arrangements of a face on 1 cut between the layers of cations, with the inside held, and then 20 whole films. It also relaxed 17 starts made from the forms that like films take at another thickness or strain, in a smaller cell or in a like compound. With steps from PET-MAD, r²SCAN+rVV10 relaxed 2 structures, and this is the lowest that keeps the phase. The others ended -2.84 eV from it. No larger cell was searched, and no other phase unless this film or a like one fell into it. Every atom was free, with no symmetry. The other functionals' values are single points on that structure and on its crystal's. By our own marks, a film keeps its phase if at most a twentieth of its middle layers' bonds break, as few are new, and as vectors they lie within 0.42 Å of the crystal's on average. A bond that moves by over 1.2 Å counts as broken.", "known_errors": ["r²SCAN+rVV10's bare surface energies, as means over Wulff shapes, against 17 measured on oxides, nearly all by calorimetry on powders: 28% off on average (our mark is 25%), and 7 are too large in size; the changes between them are 79% off (mark 50%), and 37 of 49 go the right way. This missed our marks. The measurements disagree too: monoclinic ZrO2 has 3.45 J/m² by its heat of solution (Radha et al., 2009), and 1.93 by that of adsorbing water (Drazin and Castro, 2015).", "r²SCAN+rVV10's shifts of the outer atoms, against 18 from diffraction on TiO2, Al2O3, MgO and ZnO: 64% off on average (our mark is 40%), and 12 are too large in size; 16 of 18 have the right sign. This missed our marks.", "The crystals' ionisation energies in HSE06, one-shot or self-consistent, against 9 from photoemission on oxides and GaN: 7% off on average (our mark is 10%), and 3 are too large in size; the changes between them are 71% off (mark 50%), and 24 of 27 go the right way. This missed our marks.", "A search with twice the effort, from another seed, found a lower form, by over 0.02 J/m², in 0 of 40 bare films that keep their phase. The largest gain was 0.00 J/m², or 0% of their mean surface energy.", "The records give the forms so found, but a film with no such start may have missed as much.", "In PBEsol, Quantum ESPRESSO's energies for each area differ from VASP's by 1.1% on average, in 82 of our bare films.", "On average over the 348 of our bare HfO2 films that had both, one-shot HSE06 differs from self-consistent HSE06 by 0.3% in the energy for each area, +0.05 eV (+0.6%) in the ionisation energy and +0.13 eV (+2.5%) in the gap.", "Another code, our DFT code, with its own PAW files, puts the polar, antipolar and tetragonal crystals' r²SCAN+rVV10 energies over the monoclinic's within 2.1 meV per cation of VASP's, and within 3.5%."], "doubts": ["Some of these results are doubtful; see the notes after them."], "thickness_at_the_crystal's_density_nm": 1.04, "r²SCAN+rVV10_phase": "Of the 42 bonds that its middle has as cut, it has broken 0, and it has made 0 new. As vectors they lie 0.21 Å from the crystal's. The coordination there is 6.4. So it keeps its phase. It is only metastable, as another film that was found lies 2.84 eV a cell (355 meV per cation) lower in r²SCAN+rVV10, at the same lattice. Of the 42 bonds that that one's middle has as cut, it has broken 10, and it has made 4 new. As vectors they lie 0.79 Å from the crystal's. The coordination there is 6.4. So it has left its phase, as it was cut. Of the compound's crystals that we calculated, each turned and strained to fit, the nearest to its middle is polar orthorhombic (Pmn2₁), with the atoms a root-mean-square 0.08 Å off, and the next is tetragonal (P4₂/nmc), at 0.25 Å.", "energies": {"about": "The film's energy over that of its crystal, for the area of its two faces, so it's their mean.", "surface_energy_J_per_m2": {"r²SCAN+rVV10": 2.449, "r²SCAN": 2.193, "PBEsol": 2.078, "LDA": 2.357, "one-shot HSE06": 2.034, "HSE06": 2.028, "spread_as_percent_of_the_main_value": 17}, "the_compound's_usual_phase": "monoclinic (P2₁/c)", "the_film's_energy_over_that_phase's_crystal_meV_per_cation": {"r²SCAN+rVV10": 1006.7, "r²SCAN": 901.8, "PBEsol": 854.3, "LDA": 969.1, "one-shot HSE06": 836.3, "HSE06": 833.8}}, "r²SCAN+rVV10_stress": {"about": "The film's stress beyond its crystal's, as the mean of its two faces. It's positive where a face would shrink, and x is along the cell's first axis.", "surface_stress_N_per_m": {"xx": 0.39, "yy": 2.87, "xy": -2.89}}, "levels_eV": {"the_top's_vacuum_over_the_bottom's": {"r²SCAN+rVV10": -0.01, "r²SCAN": -0.01, "PBEsol": -0.01, "LDA": -0.01, "HSE06": -0.01}, "about_the_edges": "Against the vacuum beside each face. The film's own edges are its last filled and first empty levels, wherever in the film they lie. The crystal's edges are those of the bulk, placed by the mean potential at the middle layers' cations, so they leave out surface states and confinement.", "the_film's_own_edges": {"r²SCAN+rVV10": {"top": {"ionisation_energy": 7.78, "electron_affinity": 3.66}, "bottom": {"ionisation_energy": 7.79, "electron_affinity": 3.67}, "gap": 4.12}, "one-shot HSE06": {"top": {"ionisation_energy": 8.55, "electron_affinity": 3.25}, "bottom": {"ionisation_energy": 8.56, "electron_affinity": 3.26}, "gap": 5.3}, "HSE06": {"top": {"ionisation_energy": 8.52, "electron_affinity": 3.34}, "bottom": {"ionisation_energy": 8.53, "electron_affinity": 3.34}, "gap": 5.18}}, "the_crystal's_edges": {"r²SCAN+rVV10": {"top": {"ionisation_energy": 8.13, "electron_affinity": 3.58}, "bottom": {"ionisation_energy": 8.14, "electron_affinity": 3.59}, "gap": 4.55}, "one-shot HSE06": {"top": {"ionisation_energy": 8.87, "electron_affinity": 3.11}, "bottom": {"ionisation_energy": 8.88, "electron_affinity": 3.12}, "gap": 5.75}, "HSE06": {"top": {"ionisation_energy": 8.86, "electron_affinity": 3.2}, "bottom": {"ionisation_energy": 8.87, "electron_affinity": 3.21}, "gap": 5.66}}}, "r²SCAN+rVV10_structure": {"about": "Coordinations are Hoppe's effective ones, with their weighted bond lengths. An anion's charge is Bader's, with its hydrogens'. A face's anions are those down to 1.2 Å under its outer layer of cations.", "space_group_within_0.05_A": "Pc", "its_cut_leaves_two_like_faces": true, "the_crystal": {"coordination": 6.8, "bond_A": 2.125, "bader_charge_e": 2.65, "anions": ["4 O on 3 cations at 2.08 Å, -1.30 e", "4 O on 4 cations at 2.19 Å, -1.35 e"]}, "layers_of_cations_from_the_top": {"coordination": [4.7, 6.4, 6.4, 4.7], "bond_A": [2.044, 2.111, 2.111, 2.043], "bader_charge_e": [2.58, 2.65, 2.65, 2.58]}, "spacings_between_them_A": [2.586, 2.615, 2.587], "their_changes_from_the_crystal's_percent": [-0.2, 0.9, -0.2], "each_face's_anions_and_any_foreign_ones_inside": {"top": ["2 O on 2 cations at 2.00 Å, -1.26 e", "1 O on 3 cations at 2.13 Å, -1.31 e", "1 O on 4 cations at 2.22 Å, -1.35 e"], "bottom": ["2 O on 2 cations at 2.00 Å, -1.26 e", "1 O on 3 cations at 2.13 Å, -1.31 e", "1 O on 4 cations at 2.22 Å, -1.35 e"]}, "cell_A": [[5.087, 0.0, 0.0], [0.849, 5.18, 0.0], [0.0, 0.0, 23.8]], "fractional_positions": {"O": "0.5280 0.5148 0.7055; 0.0702 0.1140 0.7034; 0.9177 0.7997 0.6339; 0.4593 0.0351 0.6163; 0.4374 0.5406 0.6007; 0.9303 0.3252 0.5903; 0.0692 0.6473 0.5172; 0.5518 0.9831 0.5068; 0.5518 0.4831 0.4931; 0.0690 0.1471 0.4828; 0.9303 0.8252 0.4096; 0.4371 0.0407 0.3993; 0.4591 0.5352 0.3836; 0.9176 0.2999 0.3660; 0.0698 0.6133 0.2964; 0.5278 0.0145 0.2945", "Hf": "0.2768 0.7947 0.6674; 0.7445 0.2358 0.6597; 0.7310 0.7093 0.5636; 0.2830 0.2920 0.5462; 0.2829 0.7921 0.4538; 0.7309 0.2092 0.4363; 0.7446 0.7354 0.3402; 0.2767 0.2945 0.3325"}}, "notes_on_the_results": {"doubts": ["Any faces with which it leaves its phase are passed over, so its faces needn't be those that it has at other thicknesses.", "No barrier towards the lower film was calculated, so this one may only rest on a shoulder on the way there."]}, "run_times": ["a crystal's r²SCAN+rVV10 relaxation in VASP, with steps from PET-MAD, 3 runs (12 to 24 atoms): 415 to 482 s each on 16 vCPUs (AMD EPYC).", "a search of the faces with the learned potential PET-MAD, 2 runs (24 atoms): 128 to 198 s each on 16 vCPUs (AMD EPYC).", "a film's r²SCAN+rVV10 relaxation in VASP, with steps from PET-MAD, 3 runs (24 atoms): 355 to 519 s each on 16 vCPUs (AMD EPYC, Intel Xeon).", "relaxations with the learned potential PET-MAD, 2 runs (24 atoms): 36 to 39 s each on 8 vCPUs (AMD EPYC).", "a film's single points in VASP, in r²SCAN+rVV10, r²SCAN, PBEsol and the LDA, with Bader's charges by critic2 (24 atoms): 232 s on 16 vCPUs (AMD EPYC).", "a film's one-shot HSE06 single point in VASP, after one in r²SCAN+rVV10 (24 atoms): 218 s on 16 vCPUs (AMD EPYC).", "a film's HSE06 single point in VASP, after one in r²SCAN+rVV10 (24 atoms): 1,213 s on 16 vCPUs (AMD EPYC).", "a crystal's single points in VASP, in r²SCAN+rVV10, r²SCAN, PBEsol and the LDA, with Bader's charges by critic2 (12 atoms): 205 s on 8 vCPUs (AMD EPYC).", "a crystal's one-shot HSE06 single point in VASP, after one in r²SCAN+rVV10, 2 runs (12 atoms): 109 to 135 s each on 8 vCPUs (AMD EPYC).", "a crystal's HSE06 single point in VASP, after one in r²SCAN+rVV10 (12 atoms): 406 s on 16 vCPUs (Intel Xeon).", "a crystal's single points in VASP, in r²SCAN+rVV10, r²SCAN, PBEsol and the LDA, with Bader's charges by critic2 (12 atoms): 176 s on 16 vCPUs (AMD EPYC).", "a crystal's HSE06 single point in VASP, after one in r²SCAN+rVV10 (12 atoms): 583 s on 32 vCPUs (AMD EPYC).", "a crystal's r²SCAN+rVV10 relaxation in VASP, with steps from PET-MAD, 6 runs (12 atoms): 264 to 519 s each on 8 vCPUs (AMD EPYC)."]}